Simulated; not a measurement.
{"formula": "KSbO3", "space_group": "Pn-3", "property": "Bader charges", "method": {"name": "r²SCAN, with Bader's analysis of the density", "program": "our DFT code", "known_error": "In our tests on over 100 crystals, our DFT code's and VASP's mean charges of an element differed by 0.01 e in the median, and by about 0.3 e at most, in perchlorates, where our DFT code's match a calculation with all the electrons."}, "notes": ["A Bader charge is not an oxidation state: in a salt it's usually smaller, and in an alloy it also counts how the atoms share the space.", "Our own script averages the atoms' charges, and gives any maximum of the density on a bond between two like atoms of a non-metal or metalloid to those atoms.", "The values leave out spin–orbit coupling.", "The remaining notes are on the crystal's structure and ground state.", "The gap in r²SCAN is typically 20 to 30% too narrow, by our tests."], "structure": {"origin_choice": 2, "cell": {"a": 9.619}, "sites": [["K", "4b", 0, 0, 0], ["K", "8e", 0.4036, 0.4036, 0.4036], ["Sb", "12g", 0.0924, 0.75, 0.25], ["O", "12f", 0.6121, 0.25, 0.25], ["O", "24h", 0.0405, 0.0944, 0.7468]], "relaxed_in": "r²SCAN", "starting_structure": "a measured one from the Crystallography Open Database"}, "values": {"mean_charges_e": {"K": 0.86, "Sb": 3.06, "O": -1.31}, "mean_basin_volumes_Å3": {"K": 19.1, "Sb": 9.0, "O": 14.5}}, "ground_state": {"method": "r²SCAN", "program": "our DFT code", "energy_above_hull_meV_per_atom": 0, "magnetic_order": "none"}, "notes_on_the_results": {"notes": ["The basins leave out 3% of the cell, where the density is under 0.001 electrons per bohr³."]}, "run_times": {"this_property": ["Our DFT code, r²SCAN single point with Bader charges (60 atoms, 54 k-points): 43 s on 16 vCPUs (Intel Xeon)."]}}